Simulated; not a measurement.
{"material": "amorphous Ge₃₂Te₄₀Se₂₈", "nominal_atomic_percent": {"Ge": 32.0, "Se": 28.0, "Te": 40.0}, "how_its_cells_were_made": "A learned potential (a NEP) cooled 6 melts of about 100 atoms (starting temperature 1200 K) at 0.7 K/ps, under 0.3 GPa, and another, PET-MAD, annealed them. VASP, in r²SCAN+rVV10 without spin, then relaxed each glass's atoms and volume at 0 K. The melts were cooled under a load, which was chosen to bring six trial glasses near their measured densities. So fast a quench leaves more disorder than a real glass has, and the composition may really crystallise or unmix.", "cell": "Number 6 of 6. One cell's values scatter about the glass's.", "atoms_in_the_cell": {"Ge": 32, "Se": 28, "Te": 40}, "structure": {"method": "A learned potential's quench, last relaxed in r²SCAN+rVV10 by our DFT code.", "cubic_cell_side_angstrom": 14.792, "positions_angstrom": {"Ge": [[5.85, 11.01, 7.64], [1.72, 3.1, 11.49], [3.8, 13.99, 8.31], [7.74, 8.25, 14.74], [2.76, 10.77, 7.99], [14.52, 7.83, 8.07], [7.52, 14.6, 4.6], [10.1, 11.31, 0.68], [11.55, 11.02, 8.73], [4.73, 11.25, 11.04], [4.07, 6.92, 6.58], [0.95, 0.89, 14.27], [10.0, 8.54, 9.06], [10.21, 12.3, 3.95], [13.6, 7.08, 1.5], [13.42, 4.41, 3.96], [11.68, 11.57, 12.69], [9.85, 4.36, 4.94], [8.21, 4.97, 2.08], [2.23, 5.81, 9.85], [9.05, 2.63, 12.71], [10.99, 5.36, 14.42], [14.62, 0.9, 3.7], [13.41, 13.11, 10.35], [7.51, 4.4, 13.36], [5.94, 2.27, 11.07], [3.69, 11.57, 14.3], [3.75, 0.72, 3.66], [1.33, 8.44, 4.78], [4.36, 7.11, 3.03], [4.22, 8.57, 14.6], [9.07, 0.71, 9.46]], "Se": [[5.92, 7.71, 13.22], [11.28, 9.3, 7.12], [1.84, 12.52, 0.63], [11.57, 13.77, 11.8], [4.48, 9.22, 8.52], [9.45, 10.38, 2.78], [7.32, 0.95, 12.59], [11.22, 6.69, 1.59], [3.57, 9.09, 4.23], [12.42, 13.06, 8.1], [13.06, 5.37, 13.19], [3.05, 6.92, 1.06], [5.98, 4.61, 11.58], [6.3, 12.73, 3.65], [9.4, 10.79, 9.73], [10.17, 3.94, 7.22], [4.92, 12.95, 12.86], [2.72, 9.68, 13.12], [0.18, 2.92, 5.0], [1.53, 8.06, 9.76], [8.97, 6.35, 13.33], [14.64, 2.38, 12.78], [3.99, 12.15, 6.43], [2.44, 12.12, 9.89], [14.71, 5.07, 2.06], [11.44, 3.23, 3.5], [5.08, 10.39, 1.08], [7.79, 3.63, 4.09]], "Te": [[6.18, 3.98, 0.71], [3.38, 1.78, 14.69], [7.61, 9.95, 6.08], [1.1, 14.73, 7.41], [10.56, 2.66, 10.66], [5.32, 14.32, 1.92], [10.47, 2.82, 0.12], [6.43, 12.8, 9.42], [11.71, 7.67, 10.78], [12.59, 14.76, 5.05], [0.53, 10.27, 6.66], [3.52, 1.14, 11.3], [10.25, 6.9, 4.74], [8.99, 12.83, 6.19], [4.37, 5.02, 8.49], [13.19, 10.23, 10.81], [1.13, 6.22, 6.2], [2.45, 5.4, 12.39], [12.86, 6.38, 5.62], [0.46, 3.9, 9.29], [7.98, 6.92, 9.11], [0.85, 13.3, 13.2], [2.73, 2.44, 7.46], [6.93, 7.54, 2.63], [4.91, 1.18, 6.02], [6.88, 2.12, 8.69], [8.72, 13.51, 0.42], [9.79, 14.63, 2.69], [2.76, 2.78, 2.38], [14.1, 7.6, 13.8], [12.66, 11.63, 0.35], [9.39, 10.29, 13.17], [0.03, 0.52, 9.98], [12.79, 12.12, 4.27], [4.27, 5.09, 4.58], [10.01, 1.38, 6.99], [13.84, 1.04, 1.26], [6.93, 7.2, 6.56], [14.39, 9.15, 2.89], [1.68, 13.95, 4.18]]}}, "density": {"method": "The volume that VASP's r²SCAN+rVV10 gave after the learned potential's quench.", "known_error": "It was about 4% under the measured density in 32 chalcogenide glasses and films.", "g_per_cm3": 4.95}, "thermal_conductivity": {"method": "Calculated by the harmonic theory of Allen and Feldman, in r²SCAN+rVV10 without spin, by our plane-wave PAW DFT code. That relaxed the cell's atoms again at its volume, to 0.003 eV/Å, and found its force constants by perturbation theory, at 300 eV and Γ. They were interpolated to 4×4×4 wavevectors. The long-ranged forces of the Born charges are left out in this cell, where the filled and empty levels at that k-point, which may be a defect's, lie within 0.5 eV, and the levels there are smeared by 0.05 eV. A mode's diffusivity sums its couplings to the others by the heat flux, and we gave that sum's delta function a Gaussian's standard deviation of 0.33 meV, which is four spacings of the lower half of the modes. The modes have Bose–Einstein statistics, and the structure is frozen at every temperature. Anharmonicity, the long free paths of sound waves, any electrons' heat and a film's interfaces are left out.", "known_error": "It usually reads low, and it failed its check on changes. For about 35 chalcogenide glasses and films at room temperature, it gave a median of about 0.75 of the measured value, and 0.6 to 1.15 for eight in ten. Most bulk selenides read about 0.7, as did Ge₂Sb₂Te₅, the best-measured film, while one laboratory's films and two Te-rich glasses mostly read high. It followed the changes among bulk Ge–Ga–Se glasses, but among like tellurides it did worse than assuming none. Other temperatures are unchecked, and many such glasses soften or crystallise below 600 K.", "at_300_k_w_per_m_k": 0.123, "along_x_y_and_z_at_300_k_w_per_m_k": [0.116, 0.104, 0.149], "by_temperature_w_per_m_k": {"100 K": 0.115, "150 K": 0.12, "200 K": 0.122, "250 K": 0.123, "300 K": 0.123, "400 K": 0.124, "500 K": 0.124, "600 K": 0.124}}, "run_times": ["r²SCAN+rVV10 relaxation, perturbation theory and Allen–Feldman sums in our DFT code (100 atoms): 1,123 s on 16 vCPUs (Intel Xeon)."]}